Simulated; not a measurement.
{"formula": "SrLaMgRuO6", "space_group": "Pc", "property": "piezoelectric response", "method": {"name": "r²SCAN, from the Berry phases and stresses of strained cells, the Born charges and the vibrations at Γ, at 0 K, with those charges from Berry phases, and with the electronic permittivity in HSE06, in its magnetic order", "program": "dft", "known_error": "In our tests of r²SCAN on three crystals like wurtzite, d₃₃ was 2 to 20% from the measured one, and a soft crystal's coefficients, or those whose electrons' and atoms' parts largely cancel, can be much further off; none of those tests was on a magnet."}, "notes": ["Perturbation theory here doesn't take r²SCAN with spin, so the electronic permittivity, on which k² and g rest in part, is HSE06's. In our tests HSE06's electronic permittivity was 5% below the measured one in MnO, and 7 to 25% below PBEsol+U's in four oxides.", "The coefficients are the independent ones of one domain, in Voigt's notation, with x along a and y in the plane of a and b. e is for a held strain, and d for a free crystal. Both change sign in the inverted crystal.", "The remaining notes are on the crystal's structure and ground state.", "r²SCAN can choose the wrong magnetic order, or give one to a crystal that really has none."], "caution": "The crystal's structure or ground state is in some doubt; see the notes after the results.", "structure": {"cell": {"a": 5.578, "b": 5.581, "c": 9.638, "beta": 125.26}, "sites": [["Sr", "2a", 0, 0.2258, 0], ["La", "2a", 0.4902, 0.2804, 0.5006], ["Mg", "2a", 0.7459, 0.2472, 0.2502], ["Ru", "2a", 0.2462, 0.2494, 0.75], ["O", "2a", 0.0103, 0.4689, 0.7818], ["O", "2a", 0.0745, 0.0278, 0.2865], ["O", "2a", 0.4304, 0.4816, 0.2159], ["O", "2a", 0.485, 0.0398, 0.713], ["O", "2a", 0.5471, 0.2641, 0.9928], ["O", "2a", 0.9294, 0.2413, 0.5064]], "relaxed_in": "r²SCAN", "starting_structure": "a calculated one from the Materials Project"}, "values": {"largest_longitudinal_e_C_per_m2": 0.38, "largest_longitudinal_d_pC_per_N": 2.2, "largest_shear_d_pC_per_N": 3.3, "size_of_hydrostatic_d_pC_per_N": 0.7, "largest_longitudinal_g_mV_m_per_N": 12.3, "largest_thickness_coupling_k2_percent": 0.3, "largest_shear_thickness_coupling_k2_percent": 0.4, "largest_clamped_film_e31f_C_per_m2": 0.32, "largest_harvesting_figure_GPa": 0.56, "e_C_per_m2": {"e11": -0.18, "e12": -0.06, "e13": -0.02, "e15": -0.23, "e24": 0.18, "e26": -0.08, "e31": -0.12, "e32": 0.2, "e33": 0.03, "e35": -0.1}, "d_pC_per_N": {"d11": -0.9, "d12": 0.0, "d13": 0.3, "d15": -2.8, "d24": 2.0, "d26": -1.0, "d31": -1.1, "d32": 1.3, "d33": 0.2, "d35": -1.3}, "elastic_constants_GPa": {"C11": 264, "C12": 104, "C13": 114, "C22": 227, "C23": 82.7, "C33": 258, "C44": 85.9, "C55": 85.4, "C66": 76.4, "C15": -5.2, "C25": -1.4, "C35": 2.0, "C46": -1.7}}, "ground_state": {"method": "r²SCAN", "program": "dft", "energy_above_hull_meV_per_atom": 0, "magnetic_order": "antiferromagnetic"}, "notes_on_the_results": {"notes": ["The longitudinal e is largest in size along (x, y, z) = (0.85, 0.00, 0.52), at −0.38 C/m². Of that, −0.16 comes from the electrons with the atoms held, and −0.22 from the atoms' shifts, to which the vibration at 134 cm⁻¹ (65% La and 19% Sr, by kinetic energy) gives −0.14.", "A plate's most nearly longitudinal thickness vibration has a coupling k² of up to 0.3%, with the plate's normal along (x, y, z) = (0.86, 0.00, 0.51). Along it, the static permittivity with the cell held is 20.1, and the stiffness against stretching is 265 GPa. A shear thickness vibration's k² is up to 0.4%, with the normal along (x, y, z) = (0.49, 0.62, 0.61). Its motion is along (x, y, z) = (0.85, −0.44, −0.29), with an e of 0.23 C/m² in size and a stiffness at zero field of 74.1 GPa. The static permittivity along that normal is 21.2.", "In a film that its substrate holds in the plane, the transverse coefficient e₃₁,f, which is the charge on its faces for a stretch in the plane, is up to 0.32 C/m² in size, with the film's normal along (x, y, z) = (0.84, 0.00, 0.55). With that normal, e₃₁,f is +0.32 C/m² for a stretch along (x, y, z) = (−0.55, 0.00, 0.84), against +0.20 for one across that. Of the +0.32, +0.11 comes from the electrons with the atoms held, and +0.21 from the atoms' shifts, to which the vibration at 134 cm⁻¹ (65% La and 19% Sr, by kinetic energy) gives +0.20. The harvesting figure e₃₁,f²/ε is up to 0.56 GPa, with the normal along (x, y, z) = (0.84, 0.00, 0.55), where the film's relative permittivity is 20.1.", "In size, the largest longitudinal d is 2.2 pC/N, along (x, y, z) = (0.85, 0.00, 0.53). The largest voltage coefficient g of a plate with electrodes on its faces, which is d over the free crystal's permittivity, both along its normal, is 12.3 mV m/N, along (x, y, z) = (0.85, 0.00, 0.52). The largest shear coefficient of any cut is 3.3 pC/N in size, with the field along (x, y, z) = (0.47, 0.47, 0.74), and the shear in a plane that contains the field. The hydrostatic coefficient, which is the polarisation that an equal pressure on all sides gives, is 0.7 pC/N in size.", "For comparison, the crystal was relaxed again and calculated wholly in PBEsol, with a U of 3.5 eV on Ru. Its volume there is 1.3% smaller. Its gap on the k-mesh is then 1.49 eV. That gives a largest longitudinal e of 0.35 C/m² and d of 2.2 pC/N. That relaxation, and any run in PBEsol with phonons or Berry phases, count in this record's times, but not in its values.", "The remaining notes are on the crystal's structure and ground state.", "Without a U, the gap in r²SCAN of a compound with moments on an open d shell can be several times too narrow.", "The ground state leaves out spin–orbit coupling, which is strong on Ru, and can change or remove the moments, and with them the order and any gap."]}, "run_times": {"this_property": ["r²SCAN finite-difference Γ-point phonons with their ground state (40 atoms, 60 k-points, spin-polarised): 87 min on 16 vCPUs (AMD EPYC).", "r²SCAN single point with Berry-phase polarisation, 70 runs (40 atoms, 100 k-points, spin-polarised): 72 s to 3.0 min each on 16 vCPUs, summing to 2.2 h.", "HSE06 single point (40 atoms, 16 k-points, spin-polarised): 2.5 min on 16 vCPUs (AMD EPYC).", "HSE06 DFPT permittivity and Born charges with their ground state (40 atoms, 16 k-points, further k-points of its own for the field's response, spin-polarised): 11 min on 32 vCPUs (AMD EPYC).", "PBEsol+U single point (40 atoms, 16 k-points, spin-polarised): 44 s on 4 vCPUs (AMD EPYC).", "PBEsol+U single point (40 atoms, 75 k-points, spin-polarised): 34 s on 16 vCPUs (AMD EPYC).", "PBEsol+U relaxation (40 atoms, 16 k-points, spin-polarised, 6 steps): 30 s on 16 vCPUs (AMD EPYC).", "PBEsol+U single point with band energies, 3 runs (40 atoms, 75 k-points, spin-polarised): from 51 s (bands at 17 k-points) to 90 s (bands at 69 k-points) on 16 vCPUs (AMD EPYC), summing to 3.6 min.", "PBEsol+U DFPT Γ-point phonons, permittivity and Born charges with their ground state (40 atoms, 60 k-points, further k-points of its own for the field's response, spin-polarised): 11 min on 16 vCPUs (AMD EPYC).", "PBEsol+U single point with Berry-phase polarisation, 9 runs (40 atoms, 100 k-points, spin-polarised): 35 to 67 s each on 16 vCPUs (AMD EPYC), summing to 7.6 min.", "Together these used 71 vCPU-hours."]}}